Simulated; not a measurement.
{"formula": "K2SrCdBiSb", "space_group": "Pmc2_1", "property": "refractive index and optical absorption", "method": {"name": "r²SCAN with spin–orbit coupling, by independent particles, with the shift that would give HSE06's gap without the coupling, and without excitons, local fields or phonons", "program": "dft"}, "notes": ["Optical spectrum by independent particles, in the DFT code with r²SCAN and spin–orbit coupling, on the structure that r²SCAN+rVV10 relaxed, without excitons, local fields or phonons. Each transition is smeared by 0.1 eV, which limits how well an onset is placed.", "The remaining notes are on the crystal's structure and ground state.", "The ground state's two gaps alone don't show whether spin–orbit coupling has inverted the bands.", "Without spin–orbit coupling, the gap in r²SCAN+rVV10 of a compound of Pb, Bi or Po can be far wider than the real one, as it is in PbTe and Bi₂Te₃.", "With spin–orbit coupling a gap in r²SCAN+rVV10 is usually too narrow, unless the bands are inverted, so it needn't be nearer the real one than the gap without."], "caution": "Some of these results are doubtful; see the notes after them.", "values": {"refractive_index_at_589_nm": null, "onset_of_direct_absorption_at_1_per_μm_eV": null}, "structure": {"cell": {"a": 4.99, "b": 9.947, "c": 8.213}, "sites": [["K", "2a", 0, 0.1663, 0], ["K", "2b", 0.5, 0.0769, 0.3084], ["Sr", "2a", 0, 0.4554, 0.3415], ["Cd", "2b", 0.5, 0.327, 0.6892], ["Bi", "2a", 0, 0.1812, 0.5865], ["Sb", "2b", 0.5, 0.3918, 0.0564]], "relaxed_in": "r²SCAN+rVV10", "starting_structure": "a calculated one from the Open Quantum Materials Database"}, "ground_state": {"method": "r²SCAN+rVV10", "program": "dft", "energy_above_hull_meV_per_atom": 0, "magnetic_order": "none"}, "notes_on_the_results": {"notes": ["Since the unshifted direct gap with the coupling is so narrow, none of the figures in these notes is given as a value.", "Every transition is moved up by 0.10 eV, which without the coupling would make the least direct gap 0.51 eV, as in HSE06. The coupling narrows r²SCAN's least direct gap by 0.33 eV, to 0.08 eV, which the shift makes 0.18 eV. It narrows r²SCAN's band gap by 0.33 eV, and the same change turns the 0.51 eV in HSE06 into 0.18 eV.", "Averaged over polarisations, absorption reaches 1 per μm (10⁴ cm⁻¹) at 0.20 eV, which is 0.02 eV above the band gap of 0.18 eV, and 10 per μm at 1.58 eV. At 589 nm (2.10 eV) it is 25 per μm.", "Some polarisation reaches 1 per μm at 0.18 eV, and at 0.40 eV all of them do, a spread of 0.22 eV. By axis, it is first reached at 0.20 eV along a, 0.37 eV along b and 0.18 eV along c. In between, the strongest absorption falls back to 1.5 per μm, at 0.38 eV.", "Up to 7 eV, the mean ε₂, smoothed by 0.1 eV, has a peak of 14 at 3.4 eV.", "With the ions held, the mean permittivity is 14.07 in the static limit, for a long-wave index of 3.75 and a birefringence of 0.725. At 589 nm the mean refractive index is 3.77 (3.99 along a, 3.51 along b and 3.83 along c), with a birefringence of 0.477. That photon's energy lies above the direct gap, so the index there is the real part of a complex one, and can change fast with the wavelength. The mean index doesn't rise from 656 nm to 486, where it is 3.69 and 3.57, so it has no Abbe number.", "Sunlight (AM1.5G) offers 69.0 mA/cm² above the band gap of 0.18 eV, of which a film 500 nm thick on a mirror, with no reflection at its front, absorbs 66.3. With only the radiative loss of a perfect absorber with that gap, the film's efficiency would be 0.9%.", "Without the coupling, by the same functional and shift, absorption would reach 1 per μm at 0.70 eV, which is 0.19 eV above its band gap of 0.51 eV; the spread between polarisations would be 0.39 eV; at 589 nm the absorption would be 16 per μm and the index 3.87; the film's efficiency would be 14.1%.", "The shift exceeds the unshifted direct gap with the coupling, so the strength of the absorption near the edge is uncertain. The coupling could be strong enough here to have inverted the bands, which this crystal's symmetry wouldn't show. If it has, this isn't an ordinary insulator's spectrum. With the coupling the unshifted direct gap is under 0.15 eV. In this sum one k-point at so narrow a gap stands for its whole cell of the mesh, or is missed, so the absorption near the edge and the permittivity can be out several times over."], "on_the_method": {"known_error": "Our tests don't cover a spectrum that fails its checks."}}, "run_times": {"this_property": ["r²SCAN single point, 2 runs (12 atoms): 13 s (24 k-points) and 42 s (108 k-points) on 4 vCPUs (Intel Xeon).", "r²SCAN single point with band energies (12 atoms, 60 k-points, bands at 87 k-points): 25 s on 16 vCPUs (Intel Xeon).", "r²SCAN single point with band energies (12 atoms, 60 k-points, bands at 8 k-points): 39 s on 4 vCPUs (Intel Xeon).", "HSE06 single point with band energies (12 atoms, 54 k-points, bands at 3 k-points): 28 s on 32 vCPUs (Intel Xeon).", "r²SCAN+SOC single point with band energies (12 atoms, 54 k-points, with a search for the band edges over many further k-points): 42 s on 16 vCPUs (Intel Xeon).", "r²SCAN+SOC ground state and band symmetries (12 atoms, 96 k-points): 5.0 min on 16 vCPUs (Intel Xeon).", "r²SCAN+SOC single point with independent-particle optics (12 atoms, 180 k-points, 1,440-point k-mesh for the optics, 316 bands): 18 min on 16 vCPUs (Intel Xeon).", "r²SCAN single point with independent-particle optics (12 atoms, 180 k-points, 1,440-point k-mesh for the optics, 158 bands): 2.4 min on 16 vCPUs (Intel Xeon).", "r²SCAN single point with independent-particle optics (12 atoms, 90 k-points, 45-point k-mesh for the optics, 158 bands, k·p interpolation between the k-points): 2.8 min on 4 vCPUs (Intel Xeon).", "Together these used 7.6 vCPU-hours."]}}